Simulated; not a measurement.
{"formula": "Ca2CrF6", "space_group": "P2_1/c", "property": "band gap", "method": {"name": "HSE06, without phonons or spin–orbit coupling", "program": "dft", "known_error": "In our tests on 44 magnetic insulators of 3d metals, HSE06 missed the measured gap, mostly an edge of absorption, by 0.7 eV on average, and was usually too wide."}, "notes": ["Excitations within a partly filled d shell can absorb light far below this gap.", "Coordinates of k are in the reciprocal axes of the conventional cell.", "The remaining notes are on the crystal's structure and ground state.", "r²SCAN+U can choose the wrong magnetic order, or give one to a crystal that really has none."], "caution": "The crystal's structure or ground state is in some doubt; see the notes after the results.", "structure": {"cell": {"a": 5.729, "b": 5.479, "c": 10.597, "beta": 118.27}, "sites": [["Ca", "4e", 0.3161, 0.0499, 0.8042], ["Cr", "2a", 0, 0, 0], ["F", "4e", 0.0176, 0.1601, 0.1749], ["F", "4e", 0.3259, 0.1602, 0.018], ["F", "4e", 0.3351, 0.7289, 0.1622]], "relaxed_in": "r²SCAN+U (U = 1 eV on Cr)", "starting_structure": "a calculated one from the Alexandria database"}, "values": {"band_gap_eV": 3.98, "gap_type": "direct", "valence_top_at": "Γ", "conduction_bottom_at": "Γ", "least_direct_gap_eV": 3.98, "sizes_of_the_largest_moments_within_atomic_spheres_μB": {"Cr": 3.14}}, "ground_state": {"method": "r²SCAN+U", "program": "dft", "energy_above_hull_meV_per_atom": 113, "band_gap_eV": 2.43, "magnetic_order": "ferromagnetic", "kind_of_order_is_decided_in_this_method": false}, "notes_on_the_results": {"notes": ["Both edges belong to the majority spin.", "The valence bands are as high at the zone-boundary point k = (0.5, 0, 0), to within 0.01 eV.", "The remaining notes are on the crystal's structure and ground state.", "The magnetic order is undecided, since the lowest states are too close to rank with confidence."]}, "run_times": {"this_property": ["HSE06 single point with band energies (18 atoms, 24 k-points, bands at 6 k-points, spin-polarised): 68 s on 16 vCPUs (Intel Xeon)."]}}